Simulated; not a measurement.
{"formula": "CsPbCdCl5", "space_group": "C2/c", "property": "electric field gradients and quadrupole couplings", "method": {"name": "r²SCAN+rVV10", "program": "dft", "known_error": "In our tests on 74 crystals, 83 quadrupole couplings of various elements lay typically 10% from the measured ones, and within 25% four times in five, though small ones can be far off."}, "notes": ["The gradients are for atoms at rest. Vzz is the tensor's principal value of largest size. A coupling is the size of eQVzz/h, for the isotope's tabulated quadrupole moment Q (Stone, IAEA, INDC(NDS)-0833, 2021). A site's number counts its element's sites in the structure's order.", "Spin–orbit coupling is left out, which can move the gradients at and beside Pb. In our tests it moved some heavy elements' by next to nothing, and Bi's in Bi₂Se₃ by over half.", "We haven't compared a gradient at Pb with measurement, so the known error doesn't cover it.", "The remaining notes are on the crystal's structure and ground state.", "Without spin–orbit coupling, the gap in r²SCAN+rVV10 of a halide of Tl or Pb is typically about 10% too narrow.", "With spin–orbit coupling a gap in r²SCAN+rVV10 is usually too narrow, so it needn't be nearer the real one than the gap without."], "values": {"sites": {"Cs": {"Vzz_1e21_V_per_m2": 6.67, "asymmetry": 0.06, "isotope": "133Cs", "quadrupole_coupling_size_MHz": 0.553, "highest_NQR_line_MHz": 0.118}, "Pb": {"Vzz_1e21_V_per_m2": -21.0, "asymmetry": 0.19}, "Cd": {"Vzz_1e21_V_per_m2": -4.5, "asymmetry": 0.8}, "Cl1": {"Vzz_1e21_V_per_m2": 5.92, "asymmetry": 0.57, "Vzz_axis": "along c", "isotope": "35Cl", "quadrupole_coupling_size_MHz": 11.7, "highest_NQR_line_MHz": 6.16}, "Cl2": {"Vzz_1e21_V_per_m2": 10.0, "asymmetry": 0.44, "Vzz_axis": "at 13° to its shortest bond (to Cd)", "isotope": "35Cl", "quadrupole_coupling_size_MHz": 19.8, "highest_NQR_line_MHz": 10.2}, "Cl3": {"Vzz_1e21_V_per_m2": 10.3, "asymmetry": 0.35, "Vzz_axis": "towards a neighbouring Cd", "isotope": "35Cl", "quadrupole_coupling_size_MHz": 20.4, "highest_NQR_line_MHz": 10.4}}}, "structure": {"cell": {"a": 9.215, "b": 12.842, "c": 10.023, "beta": 112.38}, "sites": [["Cs", "4e", 0, 0.3528, 0.25], ["Pb", "4a", 0, 0, 0], ["Cd", "4e", 0, 0.6859, 0.25], ["Cl", "4e", 0, 0.0927, 0.25], ["Cl", "8f", 0.1139, 0.2084, 0.6085], ["Cl", "8f", 0.1806, 0.4255, 0.9483]], "relaxed_in": "r²SCAN+rVV10", "starting_structure": "a calculated one from the Alexandria database"}, "ground_state": {"method": "r²SCAN+rVV10", "program": "dft", "energy_above_hull_meV_per_atom": 95, "magnetic_order": "none"}, "notes_on_the_results": {"notes": ["By Löwdin's projections, Cl1's p orbital along the axis of Vzz holds 1.73 electrons, and the two across it 1.88 each on average; Cl2's p orbital along the axis of Vzz holds 1.78 electrons, and the two across it 1.89 each on average; Cl3's p orbital along the axis of Vzz holds 1.78 electrons, and the two across it 1.90 each on average. These counts move charge from anions to cations, so they compare only between sites with like neighbours, and to about 0.03 electron. In our tests an imbalance of under 0.2 electron followed the gradient poorly."]}, "run_times": {"this_property": ["r²SCAN+rVV10 single point with electric field gradients (16 atoms, 84 k-points): 36 s on 16 vCPUs (Intel Xeon).", "r²SCAN+rVV10 single point (16 atoms, 84 k-points): 12 s on 16 vCPUs (AMD EPYC).", "Together these used 13 vCPU-minutes."]}}